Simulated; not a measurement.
{"formula": "YB2", "space_group": "P6/mmm", "property": "relaxed structure and ground state", "method": {"name": "r²SCAN0", "program": "dft", "in_general": "The crystal is relaxed with density functional theory in a plane-wave PAW code, using r²SCAN0, a hybrid of r²SCAN with a quarter of exact exchange, with spin. DFT starts from a learned potential's guess (PET-MAD or PET-OMat) where that lies near the starting structure, and from the starting structure too where the guess goes far. A few collinear magnetic orders are tried wherever a moment survives, and the relaxation keeps the starting symmetry unless such an order lowers it. All this is at 0 K, for perfectly ordered crystals, without zero-point energy, spin–orbit coupling, a Hubbard U or long-range dispersion forces. Here r²SCAN relaxes each crystal first and searches its magnetic orders. r²SCAN0 then relaxes it again on a coarser k-mesh, and its energy is corrected to the usual mesh by the change that r²SCAN shows between the two. In HSE06, where we tested it, that leaves an error of about 2 meV per atom in an insulator, and up to 20 in a metal. Where both functionals give a crystal no moments and a gap of over 0.15 eV, and r²SCAN shows that the coarser mesh displaces its structure, that is corrected in the same way."}, "notes": ["r²SCAN0 began from r²SCAN's result, and ran on a coarser k-mesh. Its energy is corrected to the usual mesh by the change that r²SCAN shows between the two, which in a metal leaves it uncertain by 5 to 20 meV per atom."], "values": {"volume_Å3_per_atom": 12.06, "density_g_per_cm3": 5.07, "formation_energy_eV_per_atom": -0.621, "band_gap_eV": 0.0, "magnetic_order": "none"}, "structure": {"cell": {"a": 3.294, "c": 3.851}, "sites": [["Y", "1a", 0, 0, 0], ["B", "2d", "1/3", "2/3", 0.5]], "relaxed_in": "r²SCAN0", "starting_structure": "a measured one from the Crystallography Open Database", "before_relaxation": {"space_group": "P6/mmm", "cell": {"a": 3.304, "c": 3.846}, "sites": [["Y", "1a", 0, 0, 0], ["B", "2d", "1/3", "2/3", 0.5]]}}, "measured": ["Measured at an unlisted temperature: a = 3.304 Å and c = 3.846 Å (High Temperatures-High Pressures 22, 453, 1990; COD 1510853). The relaxed volume is 0.5% smaller."], "notes_on_the_results": {"notes": ["Relaxed YB₂: space group P6/mmm, 3 atoms in the primitive cell, 12.06 Å³ per atom, 5.07 g/cm³", "Neighbours: Y has 12 B at 2.71 Å and 6 Y at 3.29 Å. B has 3 B at 1.90 Å and 6 Y at 2.71 Å.", "Formation energy: −0.621 eV per atom, from hcp Y (space group P6_3/mmc, antiferromagnetic in the lowest state that our search found in r²SCAN0, unlike the real metal) and α-rhombohedral B (space group R-3m).", "Magnetism: no moments. No lower state with moments came from a search in r²SCAN.", "r²SCAN had relaxed the crystal to 12.15 Å³ per atom.", "Band gap (r²SCAN0): none, so it is a metal."]}, "run_times": {"this_calculation": ["r²SCAN single point, 6 runs (3 atoms): from 2 s (800 k-points) to 4 s (6,800 k-points) on 4 vCPUs (AMD EPYC), summing to 18 s.", "r²SCAN relaxation, 2 runs (3 atoms): 4 s (1,210 k-points, 5 steps) and 7 s (6,800 k-points, 4 steps) on 4 vCPUs (AMD EPYC).", "r²SCAN0 relaxation (3 atoms, 800 k-points, 6 steps): 2.1 min on 16 vCPUs (Intel Xeon).", "Together these used 36 vCPU-minutes."]}}